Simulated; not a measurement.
{"formula": "CaMgTe2", "space_group": "Pmmn", "property": "band gap", "method": {"name": "HSE06, without phonons or spin–orbit coupling, but for the values that name the coupling", "program": "dft", "known_error": "In our tests on 150 semiconductors to which it gave 1 to 4 eV, HSE06 missed the measured gap by 0.3 eV on average, and was up to about 1 eV too narrow in ionic ones."}, "notes": ["The change that spin–orbit coupling makes to the gap is from HSE06 made self-consistent with it.", "In our tests on 16 gaps under 4 eV, HSE06 with the coupling was 0.2 eV narrower than measured on average, and it can be 1 eV narrower in an ionic crystal.", "Coordinates of k are in the reciprocal axes of the conventional cell."], "values": {"band_gap_eV": 2.24, "gap_type": "indirect", "valence_top_at": "Γ", "conduction_bottom_at": "zone-boundary point k = (0.5, 0, 0)", "least_direct_gap_eV": 2.35, "least_direct_gap_at": "Γ", "band_gap_with_spin_orbit_eV": 1.97, "least_direct_gap_with_spin_orbit_eV": 2.08}, "structure": {"origin_choice": 2, "cell": {"a": 4.315, "b": 6.201, "c": 8.675}, "sites": [["Ca", "2a", 0.25, 0.25, 0.1286], ["Mg", "2a", 0.25, 0.25, 0.6213], ["Te", "2b", 0.25, 0.75, 0.1397], ["Te", "2b", 0.25, 0.75, 0.6089]], "relaxed_in": "r²SCAN+rVV10", "starting_structure": "a calculated one from the Alexandria database"}, "ground_state": {"method": "r²SCAN+rVV10", "program": "dft", "energy_above_hull_meV_per_atom": 38, "band_gap_eV": 2.07, "band_gap_with_spin_orbit_eV": 1.83, "magnetic_order": "none"}, "run_times": {"this_property": ["HSE06 single point with band energies (8 atoms, 54 k-points, bands at 2 k-points): 12 s on 16 vCPUs (AMD EPYC).", "HSE06 single point (8 atoms, 16 k-points): 9 s on 16 vCPUs (AMD EPYC).", "HSE06+SOC single point (8 atoms, 16 k-points): 35 s on 16 vCPUs (AMD EPYC).", "Together these used 15 vCPU-minutes."]}}